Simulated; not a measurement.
{"step": "WO(OH)Cl2* + H* → WOCl2* + H2O*", "face": "W(110)", "about": "Part of a network of reactions for the thermal atomic layer deposition of W on itself. The slab was cut from the crystal at rev-vdW-DF2's lattice (a = 3.172 Å), and is 6.7 Å thick, with its lowest 50% of atoms held. In rev-vdW-DF2's tests of this slab with Cl, CO and an adatom, a finer k-mesh than the energies' moved an energy of adsorption by up to 0.04 eV (2.1%), a wider cell (where the site was the same) by 0.010 eV (0.5%), and more held layers by 0.02 eV (0.8%), where the percentages are of those energies' mean size.", "method": "Plane-wave PAW DFT in our DFT code. rev-vdW-DF2 made the structures and vibrations, from starts that learned potentials proposed, and r²SCAN+rVV10, optB88-vdW and RPBE are single points on those structures. optB88-vdW is close kin to rev-vdW-DF2, so their agreement shows little, and RPBE has no dispersion, so it binds large fragments too weakly. A star marks what is adsorbed. Each fragment is alone in its cell on a clean face, where a film that grows is crowded and rough. Energies are electronic, with no zero-point energy unless they say so. The slab is W64, with its lowest 32 atoms held, in a cell of 1.14 nm² by 25 Å, with a dipole correction. Its k-mesh is 3×3 for structures and 3×3 for energies, which are extrapolated from a Gaussian smearing of 0.2 eV. Each energy had a search for lower electronic states. rev-vdW-DF2's also tested for a magnet, and the other methods have spin only where it found one. Wavenumbers are with the slab held still, so by the reduced mass the stretch of a bond to one of its atoms is too low, by up to about half where that atom is much the lighter. Reactants and products are each at their lowest found, and apart, from runs that aren't among those timed here. Atoms count as bonded within 1.22 times the sum of their covalent radii plus 0.1 Å, and hollows of different stacking aren't told apart.", "search": "The learned potential PET-MAD began 108 scans and 240 guesses with the bonds half made, and refined the lowest. Another learned potential climbed from 32 copies of the lowest tops. DFT tried 4 of the lowest paths, and a lower one may exist. Moves between sites and conformers are taken to be faster than the step. One calculator jumped between all these structures, which is the likely cause of any warning on its trajectory's energy. This is a second and harder search, whose top is given in place of the first one's.", "known_errors": ["Against 15 barriers of small molecules on Ru, Rh, Ir and NiAl, derived from measurements (three are those of functionals that match molecular beams, one of them RPBE), the mean absolute error was 0.41 eV (46% of the mean size) in rev-vdW-DF2, 0.50 (55%) in r²SCAN+rVV10, 0.35 (39%) in optB88-vdW and 0.16 (18%) in RPBE. On average rev-vdW-DF2 put the 7 from the gas 0.56 eV (77%) too low, the 5 splittings on the surface 0.29 eV (31%) too low and the 3 recombinations 0.28 eV (22%) too high. In rev-vdW-DF2, 29 differences between them of over 0.2 eV (0.87 on average) were 58% off, and 86% had the right sign. So rev-vdW-DF2 missed our pass mark (0.2 eV and 25%, with differences under 50% off and 85% right in sign). RPBE met it. Trends between faces are barely tested. No measured case had a halogen, a precursor or a large ligand, or was on Mo or a silicide.", "In all 26 whole reactions that were checked against tabulated enthalpies (of metal halides, carbonyls and RuO₄), all four methods put the way from the gaseous precursor to the film too far uphill, by a mean 1.6 to 1.9 eV a molecule (47% to 57% of the mean size). Their spread doesn't show this error, and how it's shared among the steps is unknown.", "A random 162 steps were searched again on PET-MAD alone, about three times as hard and from another seed. In rev-vdW-DF2 its top was over 0.1 eV lower (about 14% of a typical barrier) in 24, and that much higher in 11. Only 10 of the lower ones were converged saddles that lead to the products, and those were at most 0.5 eV lower.", "As a test of the program alone, VASP made r²SCAN+rVV10 single points on the same structures for 1099 steps of smaller fragments without spin. Its barriers differed from our DFT code's by a mean 0.004 eV (0.6% of their mean size), and by at most 0.03."], "outcome": "On the lowest proposed path DFT couldn't converge this step's saddle, so the barrier is only an estimate, which may be too high or too low. The top is no stationary point: DFT relaxed it with its reacting coordinates held where PET-MAD's path was highest, and with springs on any other bond within the adsorbate that was about to part. ", "reaction_energy_eV": {"rev-vdW-DF2": 1.22, "r²SCAN+rVV10": 1.29, "optB88-vdW": 1.24, "RPBE": 1.07, "range": "0.22 eV, 18% of their mean size (0.07 eV without RPBE)", "signs": "agree"}, "in_rev-vdW-DF2": {"apart": {"WO(OH)Cl2*": "W to 4 W; Cl to 1 W (×2); O to 1 W", "H*": "H to 3 W", "WOCl2*": "W to 4 W; Cl to 1 W; O to 2 W", "H2O*": "O to 1 W"}, "at_the_top": {"bonds_to_the_slab_Å": {"W1–W(s)": [2.55, 2.57, 2.82, 2.97], "Cl2–W(s)": [2.64], "Cl3–W(s)": [2.55, 2.56], "O4–W(s)": [2.35, 2.46], "O6–W(s)": [1.99]}, "own_bonds_Å": {"W1–Cl2": 2.4, "W1–Cl3": 2.87, "O4–H5": 0.98, "W1–O6": 1.87, "O4–H7": 1.05}, "bader_charge_e": -1.55, "bader_charges_e": {"W1": 0.77, "Cl2": -0.61, "Cl3": -0.59, "O4": -1.18, "H5": 0.58, "O6": -1.02, "H7": 0.52}, "work_function_eV": {"clean": 5.02, "with_it": 4.41}, "d_band_centre_of_the_bonded_atoms_when_clean_eV": 0.0, "largest_move_of_a_slab_atom_Å": 0.2, "wavenumbers_cm-1": "71 84 93 103 107 126 133 170 175 219 246 251 299 421 475 610 658 796 1372 2430 3490"}}, "notes": ["Past the top further bonds part, to give WOCl* + H2O* + Cl*, so the path doesn't end at the equation's products, and any backward rate follows only from detailed balance.", "In rev-vdW-DF2 the top lies below the reactants or the products, so the barrier is only the rise to the higher of those."], "run_times": ["a search for a fragment's poses with the learned potential PET-MAD (70 atoms): 2,143 s on 16 vCPUs (Intel Xeon).", "a search for a step's saddles with the learned potential PET-MAD (71 atoms): 3,658 s on 16 vCPUs (AMD EPYC).", "rev-vdW-DF2 search for a saddle and its ends in our DFT code, with the learned potential PET-MAD choosing the steps (71 atoms): 14,250 s on 16 vCPUs (Intel Xeon).", "rev-vdW-DF2 relaxation of a slab in our DFT code (64 atoms): 78 s on 16 vCPUs (Intel Xeon).", "rev-vdW-DF2 single point on a slab in our DFT code, with a search for lower electronic states, 3 runs (64 to 71 atoms): 122 to 350 s each on 16 vCPUs (AMD EPYC, Intel Xeon).", "r²SCAN+rVV10 single point on a slab in our DFT code, with a search for lower electronic states, 2 runs (64 to 71 atoms): 151 to 380 s each on 16 vCPUs (AMD EPYC, Intel Xeon).", "optB88-vdW single point on a slab in our DFT code, with a search for lower electronic states, 2 runs (64 to 71 atoms): 45 to 173 s each on 16 vCPUs (AMD EPYC, Intel Xeon).", "RPBE single point on a slab in our DFT code, with a search for lower electronic states, 2 runs (64 to 71 atoms): 29 to 90 s each on 16 vCPUs (AMD EPYC, Intel Xeon).", "searches for saddles and their ends with a learned potential, and not DFT (71 atoms): 18 s on one shared H100.", "rev-vdW-DF2 force constants of an adsorbate by finite differences in our DFT code, 2 runs (71 atoms): 850 to 1,538 s each on 16 vCPUs (Intel Xeon)."]}